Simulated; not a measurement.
{"formula": "Ca3LaGe2", "space_group": "Pmc2_1", "property": "magnetic moments under pressure", "method": {"name": "r²SCAN, from cells of slightly less and more volume with the shape and atoms relaxed, at 0 K", "program": "dft", "known_error": "In our tests of r²SCAN on three strongly magnetic metals, the net moment's fall with pressure was within 12% of the measured one in two of them, but three times too small in YFe₂, and in 29 crystals whose d ln m/d ln V was 1 or more, another meta-GGA found no magnetic order in half, and typically differed by a factor of two in the rest."}, "notes": ["The remaining notes are on the crystal's structure and ground state.", "r²SCAN can give a metal moments that are too large, or that the real one lacks, and can choose the wrong order."], "structure": {"cell": {"a": 4.73, "b": 9.167, "c": 7.923}, "sites": [["Ca", "2a", 0, 0.0889, 0], ["Ca", "2a", 0, 0.3164, 0.3725], ["Ca", "2b", 0.5, 0.1705, 0.6639], ["La", "2b", 0.5, 0.4229, 0.0474], ["Ge", "2a", 0, 0.3653, 0.7597], ["Ge", "2b", 0.5, 0.141, 0.2742]], "relaxed_in": "r²SCAN", "starting_structure": "a calculated one from the Alexandria database"}, "values": {"log_moment_slope_with_log_volume": 0.87, "hydrostatic_bulk_modulus_GPa": 42.0}, "ground_state": {"method": "r²SCAN", "program": "dft", "energy_above_hull_meV_per_atom": 42, "magnetic_order": "ferromagnetic"}, "notes_on_the_results": {"notes": ["With 2% less and more volume (steps of 0.02 in ln V), and the shape and atoms relaxed, in the same magnetic order, the pressure changes by +0.88 and −0.80 GPa, which is a bulk modulus of 42.0 GPa. Each 1% of volume changes a by 0.32%, b by 0.34% and c by 0.34%.", "The integral of the spin density's size, which is 0.20 μB per atom, changes by −1.66% when squeezed and by +1.80% when stretched, so d ln m/d ln V is 0.87. The net moment changes by −0.007 and +0.006 μB per formula unit."]}, "run_times": {"this_property": ["r²SCAN relaxation in a fixed cell, 8 runs (12 atoms, 270 k-points, spin-polarised): from 90 s (3 steps) to 5.2 min (5 steps) on 16 vCPUs (Intel Xeon), summing to 20 min."]}}